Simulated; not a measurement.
{"series": "on bare Ru(0001): first TiL₄ dissociates at its bond to L; and in this step the fragment gives L to the face", "what_changes": "the ligand L", "about": "These values are gathered from the members' own records, and the series may have further members that aren't given here. A pair of members is compared in the methods that have both. The methods disagree on it if two put it in opposite orders, each by more than any stated margin, and it's otherwise too close to tell if one is within that margin. Signs are counted likewise. A percentage is null where the mean size is within the margin. Agreement between methods doesn't show that they're right.", "quantities": [{"quantity": "the reaction energy, in eV", "methods_and_checks": ["Plane-wave PAW DFT on slabs in the DFT code, with no zero-point terms. A learned potential proposed the structures, r²SCAN+rVV10 converged them, and any other method is a single point on those. This sort of step hasn't been checked against measurements. Where 17 of our saddles' energies from the gas were set against experiments, mostly for small molecules on silicon and metals, r²SCAN+rVV10 was off by 0.38 eV on average (70% of their mean size), and too low in 16. On the same structures the error was 0.30 eV (55%) in rev-vdW-DF2, 0.28 eV (51%) in RPBE. RPBE has no dispersion term, so can put a state that dispersion binds, as it does a large adsorbed molecule, far too high. The methods' agreement is therefore also counted without it."], "members": [{"member": "Cl", "note": "Its own record lists a doubt. It counts from a metastable form of the surface, which other members may not.", "r²SCAN+rVV10": -0.56, "rev-vdW-DF2": -0.52, "RPBE": -0.21}, {"member": "NMe₂", "r²SCAN+rVV10": 0.28, "rev-vdW-DF2": 0.21, "RPBE": 0.04}], "agreement": {"margin": 0.03, "all methods but RPBE": {"on_each_member's_sign": {"agree": 2, "disagree": 0}, "on_each_pair's_order": {"agree": 1, "disagree": 0}}, "all methods": {"on_each_member's_sign": {"agree": 2, "disagree": 0}, "on_each_pair's_order": {"agree": 1, "disagree": 0}}, "rev-vdW-DF2 against r²SCAN+rVV10": {"on_each_member's_sign": {"agree": 2, "disagree": 0}, "on_each_pair's_order": {"agree": 1, "disagree": 0}, "mean_difference": -0.015, "mean_absolute_difference_as_percent_of_the_mean_size": 13.1, "mean_absolute_difference_in_changes_between_members_as_percent_of_their_mean_size": 13.1}, "RPBE against r²SCAN+rVV10": {"on_each_member's_sign": {"agree": 2, "disagree": 0}, "on_each_pair's_order": {"agree": 1, "disagree": 0}, "mean_difference": 0.055, "mean_absolute_difference_as_percent_of_the_mean_size": 70.2, "mean_absolute_difference_in_changes_between_members_as_percent_of_their_mean_size": 70.2}}}]}